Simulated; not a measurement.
{"formula": "Sc8Co2Al", "space_group": "C2/m", "property": "magnetic ground state among collinear orders", "method": {"name": "r²SCAN", "program": "dft", "known_error": "On metals of V to Ni other than oxides and halides in our tests, it told rightly whether a magnet has a net moment or is an antiferromagnet in 82 of 96, made strong magnets' net moments 14% too large on average, and gave moments to 13 of 22 that have no magnetic order. Its competing phases and elements may have used any of our builds. Put on one zero, their energies agreed within 0.13 meV per atom in nine of ten, but about one magnetic run in fifty ended in another state."}, "notes": ["The moments are spins alone, and a site's is that within a sphere whose radius is about 0.4 of its atom's shortest bond.", "A label such as Sc1 counts that element's sites, in the structure's order.", "r²SCAN puts the magnetic metals Cr, Fe and Co too low in energy beside many of their compounds, so one that has been made can seem unstable, most of all where that element is among its competing phases.", "Plain r²SCAN's moments in the antiferromagnetic metals that we tested were about right where the measured ones are large, but 1 to 2 μB too high where those are about 2 μB or less. Plain r²SCAN also gives moments, small or large, to many metals that have no magnetic order."], "caution": "Some of these results are doubtful; see the notes after them.", "values": {"magnetic_order": "antiferromagnetic", "kind_of_order_is_decided_in_this_method": false, "net_moment_μB_per_formula_unit": 0.0, "site_moments_μB": {"Sc1": [0.09, -0.09], "Sc2": [0.17, -0.17], "Sc3": [0.17, -0.17], "Co": [0.74, -0.74], "Al": [0.05, -0.05]}, "list_of_orders": [{"order": "parallel spins on Co", "energy_meV_per_magnetic_atom": -19.0}, {"order": "the ground state's order (spins opposed in all of the Co–Co pairs at 4.37 Å, none at 4.57 Å and none at 4.74 Å)", "energy_meV_per_magnetic_atom": -13.7}, {"order": "spins opposed in half of the Co–Co pairs at 4.37 Å, none at 4.57 Å and none at 4.74 Å", "energy_meV_per_magnetic_atom": -2.4}, {"order": "spins opposed in half of the Co–Co pairs at 4.37 Å, all at 4.57 Å and none at 4.74 Å", "energy_meV_per_magnetic_atom": -2.3}, {"order": "parallel spins (0.5 μB on Co)", "energy_meV_per_magnetic_atom": 0}]}, "structure": {"cell": {"a": 8.179, "b": 12.222, "c": 4.763, "beta": 103.21}, "sites": [["Sc", "4g", 0, 0.2495, 0], ["Sc", "4i", 0.3811, 0, 0.1954], ["Sc", "8j", 0.1941, 0.131, 0.5748], ["Co", "4h", 0, 0.3121, 0.5], ["Al", "2a", 0, 0, 0]], "relaxed_in": "r²SCAN", "starting_structure": "a calculated one from the Alexandria database"}, "ground_state": {"method": "r²SCAN", "program": "dft", "energy_above_hull_meV_per_atom": 98}, "notes_on_the_results": {"notes": ["By their coarse meshes of k-points, the list's energies can be several meV off.", "The magnetic order is undecided, since the lowest states are too close to rank with confidence. One of them has a net moment of 1.7 μB per formula unit, and the values are for another. Spins are opposed in all of the Co–Co pairs at 4.36 Å and in none at 4.59 Å. The spins form alternating (100) layers, 4.0 Å apart.", "This is the lowest state found from 13 collinear starts. The list's distances and energies, per Co, are from rougher runs with fewer k-points, on the structure relaxed from parallel spins. With the two compared states relaxed and with the full k-points, this state lies 14.1 meV per Co below the state that is the list's zero. The list leaves out further states, from −1.5 up."]}}